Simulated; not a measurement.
{"material": "amorphous SiO₂/largely crystalline HfO₂ with an oxide layer of 50% Sc and 50% Zr", "family": "dipole layers between amorphous silica and largely crystalline hafnia", "design": {"dopant": "Sc", "codopant": "Zr", "share": 50}, "added_cations_1e14_per_cm2": {"Sc": 3.63, "Zr": 3.63}, "method": "Learned potentials made this structure. NEP89 quenched the two films, and PET-MAD relaxed them, and then, with every mass set to 25 u, melted the middle of the stack at 5000 K, held it at 3200 K for 4.5 ps, cooled it to 1400 K in 9 ps and then to 100 K, and relaxed it. r²SCAN at 500 eV (PAW, Γ point, dipole correction) then relaxed it for up to 12 steps, towards 0.12 eV/Å. Atoms tagged 0 stayed where the potentials put them, and those tagged 2 moved as one body. The undoped stacks' and crystalline oxides' values were calculated beforehand in the DFT code, with the same PAW files. A threshold shift is the vacuum step of a blank, which is the same stack with a layer of HfO₂, less this stack's.", "check_against_measurements": "This method missed its check: for six elements, differences between mean shifts were 0.32 V off, where 0.25 was allowed and predicting no change gives 0.44. That supports a large change's direction, and not its size. The other quantities are unchecked. Measured with Sc alone, in other stacks: −0.05 V for a whole film of its oxide, with fixed charge taken out (Adachi et al., ECS Transactions 11(4), 157, 2007). No measured shift was compared for Zr.", "limits": "There is no silicon channel, gate metal or fixed charge, and the layer was put at the interface by hand. The potentials have no explicit long-range electrostatics. PET-MAD's energies favour large dipoles more than r²SCAN's do, so it probably exaggerates differences between layers. The slab's free faces can set its gap. The melt's height is fixed by an assumed volume for each oxide, which the added thickness mostly repeats.", "note": "This is one small glass. Its step scatters from glass to glass by 0.6 to 1.2 V, depending on the layer, so only the mean of many is a prediction. A state's shares are as the DFT code divides it among the atoms, and another division would give other shares.", "zero_of_the_shifts": "The blank only adds HfO₂ to HfO₂, which should shift nothing, yet its vacuum step lies 0.26 ± 0.05 V from that of the stack with no layer, for an unknown cause. So the zero of these shifts is unsure by about that much, and those from the blank were mostly more negative than the measured ones. This layer's mean shift is negative from the blank and positive from the stack with no layer, so the calculation doesn't show which way it moves a threshold.", "threshold_shift_of_all_cells_V": {"mean": -0.01, "standard_error": 0.059, "cells": 127, "mean_from_the_stack_with_no_layer": 0.251}, "r2SCAN": {"vacuum_step_hafnia_less_silica_eV": -2.049, "slab_gap_eV": 4.101, "highest_filled_state_shares": {"O": 0.95, "Si": 0.03, "Hf": 0.0, "Sc": 0.01, "Zr": 0.0}, "lowest_empty_state_shares": {"O": 0.34, "Si": 0.01, "Hf": 0.29, "Sc": 0.08, "Zr": 0.28}, "threshold_shift_V": 1.301, "largest_force_left_eV_per_angstrom": 0.039, "dopants": {"Sc": {"effective_coordination_number": 4.57, "oxygen_bond_angstrom": 2.057, "share_of_its_oxygens_on_Si": 0.47, "share_of_its_oxygens_on_Hf": 0.47}, "Zr": {"effective_coordination_number": 4.57, "oxygen_bond_angstrom": 2.034, "share_of_its_oxygens_on_Si": 0.47, "share_of_its_oxygens_on_Hf": 0.58}}, "Si_O_Si_bridges": 39, "oxygens_on_one_Si": 18, "O_O_bonds": 0}, "structure_from_the_learned_potentials": {"cell_angstrom": [10.5, 10.5, 29.0], "elements": "O Si Si O Si Si O O O O O O O O Si Si O Si O O Si O Si O O O O O O O O O Si Si Si Si O Si O O O O O O O O O Si Si Si O O Si O Si Si Si O O Si O Si O O O O O O O O Si O O O O Hf O Hf Hf O O Hf O O Hf O O O O O O O O O Hf O O O O Hf Hf O Hf Hf Hf O O Hf O Hf O O Hf Hf Hf O Hf O Hf Hf O Hf O O O O O O O O O O O O Hf O O Hf O O Hf Hf O O O Sc O Zr O O O O O Sc O O O O Zr O O Zr O Zr Sc Sc", "tags": "0011110101001001111010101000011110000011100111111000010001011110000010012121122121112112222211121212122112222122222112121111111221211112222112121111111111111111111111", "positions_angstrom": [[3.792, 8.636, 7.742], [7.759, 6.128, 6.009], [9.87, 1.383, 9.652], [0.761, 2.047, 15.73], [0.165, 8.743, 9.082], [2.355, 9.433, 11.007], [2.529, 9.743, 5.813], [4.04, 5.163, 9.982], [0.84, 8.974, 7.616], [9.703, 7.398, 9.106], [9.82, 1.981, 8.145], [0.315, 0.647, 6.124], [1.483, 8.454, 10.022], [5.934, 2.507, 5.718], [5.158, 8.145, 8.483], [1.077, 1.159, 14.424], [6.748, 2.921, 14.829], [3.183, 1.289, 9.104], [1.194, 9.93, 11.998], [5.305, 6.587, 8.101], [0.809, 3.0, 11.876], [7.894, 6.068, 7.62], [3.425, 3.862, 10.836], [7.062, 10.428, 5.673], [6.437, 3.13, 9.619], [6.581, 5.103, 5.561], [7.075, 1.338, 7.871], [5.059, 8.904, 5.436], [7.426, 7.683, 5.6], [5.2, 8.254, 10.081], [4.444, 9.472, 15.279], [6.229, 0.588, 10.36], [7.799, 3.528, 10.424], [0.003, 4.905, 6.148], [1.467, 10.311, 6.898], [2.9, 5.617, 5.942], [6.392, 8.9, 7.741], [5.436, 4.038, 6.026], [4.938, 5.074, 17.376], [3.515, 8.744, 11.89], [8.616, 2.1, 10.386], [0.161, 3.307, 5.995], [8.515, 2.015, 5.822], [7.345, 3.876, 11.926], [1.262, 2.087, 13.132], [0.563, 2.007, 10.598], [3.038, 2.768, 9.707], [10.155, 5.304, 13.304], [6.102, 1.596, 9.128], [7.073, 1.446, 6.252], [10.377, 5.223, 7.747], [4.625, 1.343, 8.45], [3.629, 8.592, 6.106], [8.643, 4.814, 9.756], [6.535, 8.962, 6.102], [9.963, 1.967, 6.524], [4.356, 5.309, 8.366], [1.974, 4.081, 11.537], [9.2, 5.596, 5.427], [4.282, 6.511, 17.595], [3.168, 0.163, 10.295], [4.181, 0.418, 14.584], [9.981, 10.211, 9.557], [1.372, 5.433, 5.474], [4.016, 4.548, 5.355], [2.956, 5.472, 7.567], [5.168, 4.098, 7.641], [2.117, 0.875, 7.971], [10.454, 6.632, 12.426], [3.246, 7.139, 5.534], [9.157, 5.873, 8.6], [6.034, 5.93, 13.298], [4.131, 7.472, 23.645], [0.612, 3.784, 19.881], [0.634, 10.286, 23.6], [5.82, 10.176, 19.5], [4.173, 9.156, 20.059], [0.633, 3.666, 22.11], [4.134, 8.918, 22.123], [8.351, 6.276, 18.2], [5.885, 5.081, 21.629], [2.411, 4.83, 19.462], [7.548, 8.954, 19.918], [6.529, 10.022, 17.607], [4.132, 3.665, 22.112], [9.071, 8.497, 13.913], [8.805, 5.615, 14.247], [5.885, 10.331, 21.639], [0.632, 5.031, 23.585], [7.631, 10.285, 23.6], [7.635, 5.032, 23.585], [2.383, 5.08, 21.629], [7.675, 3.875, 19.958], [0.456, 6.384, 19.337], [9.413, 4.961, 19.435], [7.63, 2.228, 23.641], [4.863, 0.672, 13.185], [7.63, 7.472, 23.644], [4.632, 1.496, 15.732], [5.882, 6.327, 23.215], [6.651, 1.493, 16.159], [4.131, 2.226, 23.643], [0.633, 8.919, 22.126], [2.7, 5.81, 14.5], [0.705, 2.558, 17.622], [2.384, 2.551, 21.828], [9.383, 7.805, 21.834], [7.633, 8.918, 22.124], [9.382, 10.331, 21.644], [7.329, 8.069, 17.907], [5.882, 7.804, 21.832], [2.382, 10.332, 21.641], [9.382, 6.326, 23.215], [9.381, 1.084, 23.224], [2.382, 6.327, 23.215], [5.446, 7.56, 17.963], [5.946, 2.817, 19.529], [0.633, 2.228, 23.64], [9.061, 0.057, 19.528], [5.882, 1.08, 23.222], [3.342, 6.188, 12.779], [0.639, 8.125, 18.291], [8.329, 0.545, 15.824], [2.048, 1.312, 18.343], [7.883, 7.678, 15.979], [4.139, 3.815, 19.972], [4.538, 1.188, 19.446], [9.382, 2.552, 21.83], [4.137, 10.284, 23.597], [0.803, 5.11, 14.469], [4.134, 5.031, 23.586], [0.746, 9.51, 16.52], [9.812, 4.24, 17.494], [0.618, 9.494, 19.882], [2.628, 10.402, 19.51], [9.384, 5.08, 21.628], [5.881, 2.552, 21.829], [7.632, 3.667, 22.111], [2.383, 7.806, 21.833], [0.17, 7.022, 16.596], [9.404, 9.469, 15.724], [2.383, 1.082, 23.223], [7.28, 1.156, 19.759], [0.633, 7.472, 23.644], [3.449, 6.938, 16.192], [7.341, 7.368, 13.864], [4.5, 3.466, 11.946], [2.631, 8.906, 15.94], [9.242, 9.094, 17.981], [10.081, 3.953, 12.389], [3.157, 6.486, 18.765], [2.518, 0.359, 14.685], [9.783, 1.5, 18.533], [4.136, 3.47, 16.622], [3.93, 4.26, 14.84], [1.769, 7.887, 14.407], [6.206, 8.437, 12.642], [2.532, 8.94, 18.05], [9.266, 5.811, 16.304], [0.04, 10.43, 14.238], [2.34, 3.917, 17.633], [5.904, 3.938, 13.286], [6.081, 2.726, 17.587], [0.403, 8.489, 13.081], [4.814, 7.092, 11.868], [5.294, 9.967, 11.602]]}, "structure_after_r2SCAN": {"cell_angstrom": [10.5, 10.5, 29.0], "elements": "O Si Si O Si Si O O O O O O O O Si Si O Si O O Si O Si O O O O O O O O O Si Si Si Si O Si O O O O O O O O O Si Si Si O O Si O Si Si Si O O Si O Si O O O O O O O O Si O O O O Hf O Hf Hf O O Hf O O Hf O O O O O O O O O Hf O O O O Hf Hf O Hf Hf Hf O O Hf O Hf O O Hf Hf Hf O Hf O Hf Hf O Hf O O O O O O O O O O O O Hf O O Hf O O Hf Hf O O O Sc O Zr O O O O O Sc O O O O Zr O O Zr O Zr Sc Sc", "tags": "0011110101001001111010101000011110000011100111111000010001011110000010012121122121112112222211121212122112222122222112121111111221211112222112121111111111111111111111", "positions_angstrom": [[3.792, 8.636, 7.742], [7.759, 6.128, 6.009], [9.82, 1.368, 9.635], [0.486, 2.01, 15.613], [0.128, 8.746, 9.062], [2.287, 9.482, 11.002], [2.529, 9.743, 5.813], [4.006, 5.176, 9.98], [0.84, 8.974, 7.616], [9.676, 7.401, 9.1], [9.82, 1.981, 8.145], [0.315, 0.647, 6.124], [1.418, 8.471, 10.042], [5.934, 2.507, 5.718], [5.158, 8.145, 8.483], [0.854, 1.136, 14.311], [6.508, 2.896, 14.745], [3.176, 1.307, 9.087], [1.122, 9.99, 11.973], [5.305, 6.587, 8.101], [0.719, 3.003, 11.808], [7.894, 6.068, 7.62], [3.331, 3.87, 10.781], [7.062, 10.428, 5.673], [6.415, 3.132, 9.599], [6.581, 5.103, 5.561], [7.075, 1.338, 7.871], [5.059, 8.904, 5.436], [7.426, 7.683, 5.6], [5.149, 8.269, 10.072], [4.185, 9.429, 15.204], [6.217, 0.589, 10.358], [7.772, 3.532, 10.409], [0.003, 4.905, 6.148], [1.467, 10.311, 6.898], [2.9, 5.617, 5.942], [6.392, 8.9, 7.741], [5.436, 4.038, 6.026], [4.702, 5.037, 17.257], [3.424, 8.762, 11.872], [8.577, 2.096, 10.378], [0.161, 3.307, 5.995], [8.515, 2.015, 5.822], [7.267, 3.884, 11.897], [1.158, 2.118, 13.083], [0.527, 1.977, 10.557], [2.977, 2.804, 9.62], [9.957, 5.286, 13.18], [6.098, 1.593, 9.125], [7.073, 1.446, 6.252], [10.377, 5.223, 7.747], [4.625, 1.343, 8.45], [3.629, 8.592, 6.106], [8.622, 4.815, 9.75], [6.535, 8.962, 6.102], [9.963, 1.967, 6.524], [4.356, 5.309, 8.366], [1.872, 4.091, 11.462], [9.2, 5.596, 5.427], [4.038, 6.476, 17.46], [3.134, 0.193, 10.293], [3.933, 0.374, 14.505], [9.917, 10.198, 9.532], [1.372, 5.433, 5.474], [4.016, 4.548, 5.355], [2.956, 5.472, 7.567], [5.168, 4.098, 7.641], [2.117, 0.875, 7.971], [10.28, 6.602, 12.294], [3.246, 7.139, 5.534], [9.157, 5.873, 8.6], [5.84, 5.914, 13.198], [3.828, 7.49, 23.482], [0.308, 3.777, 19.723], [0.33, 10.305, 23.437], [5.524, 10.192, 19.337], [3.891, 9.156, 19.902], [0.33, 3.685, 21.947], [3.83, 8.936, 21.96], [8.111, 6.304, 18.051], [5.582, 5.1, 21.466], [2.116, 4.835, 19.301], [7.256, 8.96, 19.751], [6.285, 10.047, 17.458], [3.829, 3.684, 21.95], [8.887, 8.461, 13.743], [8.585, 5.58, 14.09], [5.582, 10.35, 21.476], [0.329, 5.05, 23.422], [7.327, 10.304, 23.437], [7.332, 5.051, 23.422], [2.08, 5.099, 21.466], [7.382, 3.899, 19.796], [0.206, 6.372, 19.184], [9.123, 4.97, 19.274], [7.327, 2.246, 23.478], [4.679, 0.639, 13.144], [7.327, 7.491, 23.481], [4.353, 1.461, 15.655], [5.578, 6.346, 23.052], [6.383, 1.431, 16.037], [3.827, 2.244, 23.48], [0.33, 8.938, 21.963], [2.474, 5.787, 14.374], [0.409, 2.563, 17.487], [2.08, 2.57, 21.665], [9.08, 7.824, 21.671], [7.329, 8.938, 21.961], [9.078, 10.35, 21.481], [7.072, 8.07, 17.733], [5.578, 7.823, 21.67], [2.079, 10.351, 21.478], [9.078, 6.345, 23.052], [9.078, 1.103, 23.062], [2.079, 6.346, 23.052], [5.192, 7.558, 17.772], [5.658, 2.839, 19.368], [0.329, 2.247, 23.477], [8.752, 0.069, 19.356], [5.579, 1.099, 23.059], [3.16, 6.182, 12.679], [0.339, 8.136, 18.156], [8.036, 0.484, 15.597], [1.716, 1.313, 18.237], [7.668, 7.669, 15.82], [3.834, 3.806, 19.821], [4.231, 1.186, 19.25], [9.078, 2.571, 21.667], [3.833, 10.302, 23.434], [0.558, 5.11, 14.389], [3.83, 5.05, 23.423], [0.488, 9.506, 16.365], [9.54, 4.247, 17.349], [0.308, 9.507, 19.74], [2.338, 10.396, 19.36], [9.08, 5.099, 21.465], [5.577, 2.571, 21.666], [7.328, 3.686, 21.948], [2.08, 7.825, 21.67], [-0.056, 7.021, 16.459], [9.168, 9.46, 15.535], [2.079, 1.101, 23.06], [6.978, 1.166, 19.633], [0.329, 7.491, 23.481], [3.185, 6.886, 16.07], [7.167, 7.335, 13.751], [4.374, 3.388, 11.883], [2.36, 8.86, 15.813], [8.968, 9.112, 17.808], [9.955, 3.926, 12.277], [2.942, 6.462, 18.649], [2.272, 0.318, 14.603], [9.435, 1.504, 18.328], [3.875, 3.437, 16.489], [3.684, 4.243, 14.727], [1.536, 7.864, 14.25], [6.052, 8.431, 12.6], [2.228, 8.912, 17.93], [9.051, 5.804, 16.14], [-0.208, 10.439, 14.065], [2.061, 3.911, 17.483], [5.767, 3.923, 13.194], [5.841, 2.699, 17.446], [0.208, 8.485, 12.902], [4.655, 7.087, 11.803], [5.209, 9.965, 11.557]]}, "run_times": ["melt and quench of 2 cells with the learned potential PET-MAD, 64 runs (166 atoms): 2,042 to 5,586 s each on 4 vCPUs (AMD EPYC, Intel Xeon).", "r²SCAN relaxation, 128 runs (166 atoms): 121 to 901 s each on 16 vCPUs (AMD EPYC, Intel Xeon).", "HSE06 single point, 4 runs (166 atoms): 577 to 1,641 s each on 16 vCPUs (AMD EPYC, Intel Xeon)."]}